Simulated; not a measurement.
{"formula": "Ca2Cu4AgGa3", "space_group": "P-4m2", "property": "Bader charges", "method": {"name": "r²SCAN, with Bader's analysis of the density", "program": "our DFT code", "known_error": "In our tests on over 100 crystals, our DFT code's and VASP's mean charges of an element differed by 0.01 e in the median, and by about 0.3 e at most, in perchlorates, where our DFT code's match a calculation with all the electrons."}, "notes": ["Sites are numbered by element in the order of the structure's list, and are given only where an element's atoms differ by 0.05 e or more.", "A Bader charge is not an oxidation state: in a salt it's usually smaller, and in an alloy it also counts how the atoms share the space.", "Our own script averages the atoms' charges, and gives any maximum of the density on a bond between two like atoms of a non-metal or metalloid to those atoms.", "Electrons between the atoms, as in an electride, count as an atom's unless the density has a maximum there."], "values": {"mean_charges_e": {"Ca": 1.42, "Cu": -0.45, "Ag": -0.43, "Ga": -0.21}, "charges_of_unlike_sites_e": {"Cu1": -0.42, "Cu2": -0.41, "Cu3": -0.48, "Ga1": -0.11, "Ga2": -0.26}, "mean_basin_volumes_Å3": {"Ca": 14.0, "Cu": 17.7, "Ag": 21.4, "Ga": 19.4}}, "structure": {"cell": {"a": 4.18, "c": 10.213}, "sites": [["Ca", "2g", 0, 0.5, 0.2435], ["Cu", "1a", 0, 0, 0], ["Cu", "1b", 0.5, 0.5, 0], ["Cu", "2g", 0, 0.5, 0.6436], ["Ag", "1c", 0.5, 0.5, 0.5], ["Ga", "1d", 0, 0, 0.5], ["Ga", "2g", 0, 0.5, 0.8789]], "relaxed_in": "r²SCAN", "starting_structure": "a calculated one from the Alexandria database"}, "ground_state": {"method": "r²SCAN", "program": "our DFT code", "energy_above_hull_meV_per_atom": 58, "magnetic_order": "none"}, "run_times": {"this_property": ["Our DFT code, r²SCAN single point with Bader charges (10 atoms, 486 k-points): 58 s on 4 vCPUs (AMD EPYC)."]}}